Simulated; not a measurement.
{"formula": "SrHfSi3O9", "space_group": "P-6c2", "property": "Seebeck coefficient against doping and temperature", "of": {"carriers": "electrons"}, "method": {"name": "Boltzmann equation at a constant relaxation time, on HSE06's bands with spin–orbit coupling, as our own script fitted them to its levels and r²SCAN's", "program": "The DFT code and BoltzTraP2 26.3.1", "known_error": "In our only tests with gaps over 1 eV in r²SCAN, on three oxides and TiCoSb, whose gaps reach 2.2 eV, it fell short of all 14 measured coefficients, typically by a third. Our checks add no k-points between the lines that a note describes, so a value can occasionally be off by several times what they show, above all where many bands cross near an edge, as in a supercell."}, "notes": ["Each mass is that of one parabolic band with as many electrons and the same conductivity or Seebeck coefficient.", "The values without an axis are for grains of all orientations side by side.", "While one sign of carrier conducts, the coefficient depends on how the relaxation time changes with energy, and not on its length. The second set of values has scattering in proportion to the density of states, which in doped crystals missed measurements by more, nearly always falling short, and sometimes had the wrong sign.", "The highest power factor is sought among the dopings of 10¹⁷ to 10²¹ per cm³ that give the coefficient the carriers' own sign, and leave the Fermi level within 0.5 eV of the gap.", "Doping only moves the Fermi level in the static crystal's bands, which is crude at 10²¹ per cm³. Phonon drag and polarons are left out, and whether the crystal can be so doped or so heated isn't calculated.", "The remaining notes are on the crystal's structure and ground state.", "The gap in r²SCAN is typically 20 to 30% too narrow, by our tests."], "values": {"net_doping_per_cm3": [1e+18, 1e+19, 1e+20, 1e+21], "seebeck_coefficient_microvolt_per_K": {"300 K": [-406, -215, -70, null], "600 K": [-497, -301, -126, null], "900 K": [-550, -353, -168, null]}, "seebeck_coefficient_with_scattering_by_density_of_states_microvolt_per_K": {"300 K": [-360, -173, null, null], "600 K": [-448, -253, -86, null], "900 K": [-498, -301, -120, null]}, "seebeck_coefficient_by_axis_microvolt_per_K": {"a": {"300 K": [-406, -215, -69, null], "600 K": [-495, -300, -124, null], "900 K": [-546, -349, -163, null]}, "c": {"300 K": [-407, null, null, null], "600 K": [-500, -304, -130, null], "900 K": [-557, -360, -177, null]}}, "conductivity_over_relaxation_time_1e18_per_ohm_m_s": {"300 K": [0.054, 0.54, 5.1, null], "600 K": [0.052, 0.52, 5.0, null], "900 K": [0.05, 0.49, 4.7, null]}, "conductivity_over_relaxation_time_by_axis_1e18_per_ohm_m_s": {"a": {"300 K": [0.055, 0.54, 5.1, null], "600 K": [0.052, 0.52, 4.9, null], "900 K": [0.049, 0.49, 4.6, null]}, "c": {"300 K": [0.053, null, 5.2, null], "600 K": [0.052, 0.52, 5.1, null], "900 K": [0.051, 0.51, 4.9, null]}}, "fermi_level_above_the_conduction_band_bottom_eV": {"300 K": [-0.06, 0.01, 0.15, null], "600 K": [-0.17, -0.04, 0.13, null], "900 K": [-0.3, -0.12, 0.1, null]}, "conductivity_mass_in_electron_masses": {"300 K": [0.52, 0.52, 0.55, null], "600 K": [0.54, 0.54, 0.57, null], "900 K": [0.57, 0.57, 0.6, null]}, "seebeck_mass_in_electron_masses": {"300 K": [0.51, 0.51, 0.52, null], "600 K": [0.51, 0.51, 0.52, null], "900 K": [0.52, 0.52, 0.52, null]}, "highest_power_factor_over_relaxation_time_1e10_W_per_m_K2_s": {"300 K": 2.9, "600 K": 7.9, "900 K": 14}, "doping_at_that_power_factor_per_cm3": {"300 K": 3e+19, "600 K": 9e+19, "900 K": 1e+20}, "seebeck_coefficient_at_that_power_factor_microvolt_per_K": {"300 K": -132, "600 K": -136, "900 K": -146}, "gap_of_these_bands_eV": 6.54}, "structure": {"cell": {"a": 6.622, "c": 10.036}, "sites": [["Sr", "2a", 0, 0, 0], ["Hf", "2c", "1/3", "2/3", 0], ["Si", "6k", 0.4333, 0.052, 0.25], ["O", "6k", 0.419, 0.2912, 0.25], ["O", "12l", 0.0877, 0.394, 0.1157]], "relaxed_in": "r²SCAN", "starting_structure": "a guess, made by putting other elements into another crystal's structure, and relaxing or resizing it with learned potentials"}, "ground_state": {"method": "r²SCAN", "program": "dft", "energy_above_hull_meV_per_atom": 2, "magnetic_order": "none"}, "notes_on_the_results": {"notes": ["The bands are r²SCAN's, corrected by a fit to HSE06's own levels at 48 k-points. Near the edges the fit misses a point that is left out of it by about 7 meV, on average.", "The bands have a gap of 6.54 eV, against a gap of 5.40 eV in r²SCAN with spin–orbit coupling.", "Within 0.3 eV of their bottom, the conduction bands have minima at Γ (one valley).", "The sums count the calculated bands' states within 1.2 eV of the band edges, with BoltzTraP2's limit on the Fermi function's argument (fd._FD_XMAX) set to 60. For the second set, our script finds the mean squared velocity at each energy in bins of 0.005 meV, on up to eight randomly shifted k-meshes.", "BoltzTraP2 interpolated the bands from 171 k-points that symmetry leaves distinct, and misses further points near the edges by about 1 meV. The crystal's lattice planes lie up to 10.0 Å apart, so each k-point near a band edge was put on a line of 16 across the zone, at right angles to those planes. As a check, the sums were repeated with lines of half as many, and with a Fourier series that is smoother from one line to the next, each time with other random shifts. That changes the given tables of Seebeck coefficients and conductivities by 5% or less, with a coefficient's size taken as at least 86 μV/K and at most 500. Any that it changes by over 5%, or doesn't give, is null, as is an axis's coefficient wherever its conductivity is. So is any mass or power factor that rests on one, or itself changes by over 10%, or whose best doping isn't settled.", "A Seebeck coefficient is also null where the Fermi level would lie over 0.5 eV beyond the gap, which wasn't calculated."]}, "run_times": {"this_property": ["r²SCAN+SOC single point with band energies, 5 runs (28 atoms, 48 k-points): from 21 s (bands at 6 k-points) to 68 s (bands at 48 k-points) on 16 vCPUs, summing to 3.8 min.", "Gaussian-process model of a hybrid's correction to the bands, 4 runs: 1 to 3 s each on 4 vCPUs (AMD EPYC), summing to 7 s.", "HSE06+SOC single point with band energies, 7 runs (28 atoms, 18 k-points, bands at 6 k-points, light settings): 5.3 to 8.1 min each on 32 vCPUs (Intel Xeon), summing to 45 min.", "r²SCAN+SOC single point with band energies, 2 runs (28 atoms, 48 k-points, bands at 48 k-points): 3.0 to 3.5 min each on 16 vCPUs (Intel Xeon).", "BoltzTraP2, band interpolation and Boltzmann transport, 3 runs (28 atoms, 32 bands): from 51 s (95 irreducible k-points) to 55 s (171 irreducible k-points) on 4 vCPUs (AMD EPYC), summing to 2.6 min.", "BoltzTraP2, band interpolation and search for valleys (28 atoms, 32 bands, 81 irreducible k-points): 3 s on 4 vCPUs (AMD EPYC).", "Together these used 27 vCPU-hours."]}}